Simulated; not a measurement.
{"formula": "Li3Mn2TaS6", "space_group": "C2/m", "property": "electric field gradients and quadrupole couplings", "method": {"name": "r²SCAN", "program": "dft", "known_error": "In our tests on 74 crystals, none a known magnet or with a U, 83 quadrupole couplings lay typically 10% from the measured ones, but small ones can be far off, and in four salts with nearly degenerate d orbitals Fe's Mössbauer splittings were mostly 1.6 to 3 times too large."}, "notes": ["The gradients are for atoms at rest. Vzz is the tensor's principal value of largest size. A coupling is the size of eQVzz/h, for the isotope's tabulated quadrupole moment Q (Stone, IAEA, INDC(NDS)-0833, 2021). A site's number counts its element's sites in the structure's order.", "Spin–orbit coupling is left out, which can move the gradients at and beside Ta. In our tests it moved some heavy elements' by next to nothing, and Bi's in Bi₂Se₃ by over half.", "The gradients are those of the magnetic state, whose order, uneven filling of the orbitals or slight distortion can give a site a gradient or an asymmetry that the structure's symmetry forbids. Where it makes a site's atoms differ, the largest is given. An NQR line leaves out the hyperfine field of that order, which would split it.", "The remaining notes are on the crystal's structure and ground state.", "r²SCAN can choose the wrong magnetic order, or give one to a crystal that really has none."], "caution": "Some of these results are doubtful; see the notes after them.", "structure": {"cell": {"a": 6.282, "b": 10.882, "c": 6.369, "beta": 109.25}, "sites": [["Li", "2a", 0, 0, 0], ["Li", "4g", 0, 0.3361, 0], ["Mn", "4h", 0, 0.1673, 0.5], ["Ta", "2d", 0, 0.5, 0.5], ["S", "4i", 0.2571, 0, 0.7338], ["S", "8j", 0.2388, 0.3397, 0.7371]], "relaxed_in": "r²SCAN", "starting_structure": "a calculated one from the Alexandria database"}, "values": {"sites": {"Li1": {"Vzz_1e21_V_per_m2": 0.061, "asymmetry": 0.19, "isotope": "7Li", "quadrupole_coupling_size_MHz": 0.059, "highest_NQR_line_MHz": 0.029}, "Li2": {"Vzz_1e21_V_per_m2": -0.033, "asymmetry": 0.08, "isotope": "7Li", "quadrupole_coupling_size_MHz": 0.032, "highest_NQR_line_MHz": 0.016}, "Mn": {"Vzz_1e21_V_per_m2": 0.38, "asymmetry": 0.63, "Vzz_axis": "at 64° to its shortest bond (to S)", "isotope": "55Mn", "quadrupole_coupling_size_MHz": 2.99, "highest_NQR_line_MHz": 0.842}, "Ta": {"Vzz_1e21_V_per_m2": -1.63, "asymmetry": 0.68, "isotope": "181Ta", "quadrupole_coupling_size_MHz": 125, "highest_NQR_line_MHz": 25.4}, "S1": {"Vzz_1e21_V_per_m2": -0.73, "asymmetry": 0.95, "isotope": "33S", "quadrupole_coupling_size_MHz": 1.23, "highest_NQR_line_MHz": 0.703}, "S2": {"Vzz_1e21_V_per_m2": 0.8, "asymmetry": 0.5, "isotope": "33S", "quadrupole_coupling_size_MHz": 1.35, "highest_NQR_line_MHz": 0.701}}}, "ground_state": {"method": "r²SCAN", "program": "dft", "energy_above_hull_meV_per_atom": 26, "magnetic_order": "antiferromagnetic"}, "notes_on_the_results": {"notes": ["By Löwdin's projections, Mn's d orbitals hold 5.36 electrons, and dxy + dx²−y² − (dxz + dyz)/2 − dz² is +0.02, with z along the axis of Vzz. These counts move charge from anions to cations, so they compare only between sites with like neighbours, and to about 0.03 electron. A positive imbalance makes Vzz more positive, but uneven p orbitals, which aren't counted, often outweigh it.", "Where the asymmetry is near 1, Vzz's sign and axis say little.", "The remaining notes are on the crystal's structure and ground state.", "Without a U, the gap in r²SCAN of a compound with moments on an open d shell can be several times too narrow."]}, "run_times": {"this_property": ["r²SCAN single point with electric field gradients (12 atoms, 192 k-points, spin-polarised): 28 s on 16 vCPUs (Intel Xeon).", "r²SCAN single point (12 atoms, 192 k-points, spin-polarised): 32 s on 16 vCPUs (Intel Xeon).", "Together these used 16 vCPU-minutes."]}}